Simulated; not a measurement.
{"formula": "Ba2ZnBi2", "space_group": "Ibam", "property": "effective masses", "method": {"name": "r²SCAN+rVV10 without spin–orbit coupling or phonons, as the bare bands' conductivity masses, averaged over each edge's carriers at 300 K", "program": "The DFT code and BoltzTraP2 26.3.1", "known_error": "In our tests on two lead chalcogenides, of whose gaps spin–orbit coupling takes much, masses without it were about four times the measured ones or more."}, "notes": ["A carrier's mass is the harmonic mean over directions.", "The distance to the next band is the least at one k-point, among the states within 0.1 eV of the edge.", "Coordinates of k are in the reciprocal axes of the conventional cell.", "The remaining notes are on the crystal's structure and ground state.", "Without spin–orbit coupling, the gap in r²SCAN+rVV10 of a compound of Pb, Bi or Po can be far wider than the real one, as it is in PbTe and Bi₂Te₃.", "With spin–orbit coupling a gap in r²SCAN+rVV10 is usually too narrow, so it needn't be nearer the real one than the gap without."], "caution": "Some of these results are doubtful; see the notes after them.", "values": {"electron_mass_mₑ": 0.78, "electron_masses_by_direction_mₑ": {"along b": 0.44, "along c": 1.1, "along a": 1.5}, "electron_density_of_states_mass_mₑ": 0.89, "effective_density_of_conduction_states_at_300_K_per_cm3": 2.1e+19, "conduction_bottom_at": "zone-boundary point k = (0, 1, 0)", "distance_to_the_next_conduction_band_eV": 0.23, "hole_mass_mₑ": 0.49, "hole_masses_by_direction_mₑ": {"along b": 0.35, "along a": 0.52, "along c": 0.72}, "hole_density_of_states_mass_mₑ": 0.83, "effective_density_of_valence_states_at_300_K_per_cm3": 1.9e+19, "valence_top_at": "Γ", "distance_to_the_next_valence_band_eV": 0.0}, "structure": {"cell": {"a": 7.298, "b": 14.372, "c": 7.096}, "sites": [["Ba", "8j", 0.2071, 0.3647, 0], ["Zn", "4a", 0, 0, 0.25], ["Bi", "8j", 0.2088, 0.1129, 0]], "relaxed_in": "r²SCAN+rVV10", "starting_structure": "a measured one from the Crystallography Open Database"}, "ground_state": {"method": "r²SCAN+rVV10", "program": "dft", "energy_above_hull_meV_per_atom": 0, "magnetic_order": "none"}, "notes_on_the_results": {"notes": ["Spin–orbit coupling, which is left out, takes much of HSE06's gap, so the real masses may be far from these, and even several times lighter.", "With spin–orbit coupling HSE06 leaves little or no gap, so the real crystal may be a semimetal without these band edges."]}, "run_times": {"this_property": ["r²SCAN+rVV10 single point with band energies, 6 runs (10 atoms, 72 k-points): from 21 s (bands at 158 k-points) to 53 s (bands at 255 k-points) on 16 vCPUs, summing to 3.1 min.", "r²SCAN+rVV10 single point with band energies (10 atoms, 72 k-points, bands at 1 k-point): 14 s on 4 vCPUs (AMD EPYC).", "BoltzTraP2, band interpolation and Boltzmann transport (10 atoms, 5 bands, 657 irreducible k-points): 9 s on 4 vCPUs (AMD EPYC).", "Together these used 51 vCPU-minutes."]}}